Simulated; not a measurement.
{"formula": "CaAuBi", "space_group": "F-43m", "property": "surface energy and work function", "of": {"face": "(1 1 0)", "termination": "half a plane of CaAuBi, with CaAuBi at 2.43 Å beneath it as cut"}, "method": {"name": "r²SCAN+rVV10 on a slab", "program": "dft", "known_error": "In our r²SCAN tests, work functions were 0.2 eV too low on average and up to 0.7 (37 faces of 16 crystals), and five elements' mean surface energies within 21% of measurement; compounds' are untested."}, "notes": ["The surface stress is rough: in our test on one face of a metal, it went from 0.8 to 1.9 N/m with the mesh and the thickness.", "The cut leaves half of one plane on each side, and a face that ends in a whole plane can have very different values.", "The cut breaks 15.0 Ca–Bi (3.43 Å), 6.0 Au–Bi (2.97 Å) and 6.0 Ca–Au (2.97 Å) bonds per nm², for the two new faces together.", "The slab is bare and stoichiometric. A learned potential (PET-OMat) chose its cut and starting positions, from which r²SCAN+rVV10 relaxed it. A reconstruction may have been missed, and no other thickness was tried.", "The values leave out spin–orbit coupling."], "caution": "The crystal's structure or ground state is in some doubt; see the notes after the results.", "structure": {"cell": {"a": 6.866}, "sites": [["Ca", "4a", 0, 0, 0], ["Au", "4c", 0.25, 0.25, 0.25], ["Bi", "4b", 0.5, 0.5, 0.5]], "relaxed_in": "r²SCAN+rVV10", "starting_structure": "a measured one from the Crystallography Open Database", "slab": {"atoms": 36, "thickness_A": 14.6, "surface_cell": {"a": 4.86, "b": 13.73, "gamma": 90.0}}}, "values": {"surface_energy_J_per_m2": 0.99, "work_function_eV": 3.86, "tensile_surface_stress_averaged_over_directions_N_per_m": 0.7, "outer_atoms_move_out_from_slab_middle_A": {"Ca": -0.53, "Au": 0.04, "Bi": 0.38}}, "ground_state": {"method": "r²SCAN+rVV10", "program": "dft", "energy_above_hull_meV_per_atom": 0, "magnetic_order": "none"}, "notes_on_the_results": {"notes": ["Another cut of this face gives 0.86 J/m².", "The remaining notes are on the crystal's structure and ground state.", "Learned potentials relaxed some other structures of this formula and put them higher, and DFT didn't calculate them, so one may still be lower."]}, "run_times": {"this_property": ["The learned potential PET-OMat, first guess at the structure, which DFT may not use (3 atoms): 7 s on 4 vCPUs (AMD EPYC).", "The learned potential PET-OMat, screening and relaxations of candidate slabs, 3 runs (at most 112 atoms): from 22 s (1 face) to 2.1 min (8 faces) on 16 vCPUs, summing to 3.1 min.", "r²SCAN+rVV10 relaxation in a fixed cell, 4 runs (cell with vacuum): from 18 s (12 atoms, 64 k-points, 4 steps) to 2.3 min (36 atoms, 24 k-points, 6 steps) on 16 vCPUs (AMD EPYC), summing to 4.5 min.", "r²SCAN+rVV10 single point, 5 runs: from 15 s (12 atoms, 144 k-points, cell with vacuum) to 1.9 min (36 atoms, 48 k-points, cell with vacuum) on 16 vCPUs (AMD EPYC), summing to 4.5 min.", "r²SCAN+rVV10 single point, 3 runs: from 36 s (3 atoms, 2,448 k-points) to 77 s (3 atoms, 2,592 k-points) on 4 vCPUs (AMD EPYC), summing to 2.9 min.", "Together these used 3.4 vCPU-hours.", "These runs were for 4 cuts of its faces together."]}}